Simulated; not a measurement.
{"material": "YCo2Si2", "space_group": "I4/mmm (139)", "method": "Plane-wave PAW DFT in our DFT code, on a perfect, fully ordered crystal, which may really be disordered, or stable only at another pressure or temperature. The main method, r²SCAN, relaxed it at 0 K within its space group, and searched its primitive cell for a lower electronic or magnetic state. Its Fermi surface is in r²SCAN, PBEsol, LAK (the meta-GGA of Lebeda, Aschebrock and Kümmel), HSE06 and r²SCAN with spin–orbit coupling, all from that structure and any moments, with no further search. Spin–orbit coupling is left out unless it's named. The interpolated bands were cut into sheets at a row of energies, for a thermal mean at 295 K, and Chambers's formula was summed over the electrons' semiclassical orbits on them, without magnetic breakdown. Except in any section on phonons, the scattering isn't calculated. Every state is assumed to have either the same mean free path λ or the same relaxation time, whose size then cancels from the weak-field Hall coefficient.", "definitions": "The Hall tensor R is that of E = (R B) × J, and is negative for electrons. Its mean is a third of its trace. The Hall density is 1/|eR|, from that mean, and counts the carriers only for a single round pocket. ρλ is the resistivity times an equal path, and its mean is that of the mean conductivity. The Hall mobility is the size of the mean R over the mean resistivity, so in an anisotropic metal it mixes directions. It's left out where the anisotropy is extreme, or puts it above the mobility for every choice of axes. The ballistic conductance is per area of the named plane. x lies along a, y in the plane of a and b, and z at right angles to both.", "tests": "Our tests, as shares of a Hall tensor's largest component (or of 0.5e-10 m³/C, if that is more), for assumed scattering: in the main method, finer meshes and sheets moved about 4,000 metals' tensors at 0 K by a median 0.3%, about one in 100 by over 10%, and the worst by 56%. Our own sum over the triangles stands in for the orbits where the usual sheets failed, where ρλ differs over tenfold between directions, or where the tensors at 0 and 295 K lie very far apart. In PBEsol, VASP with BoltzTraP2 repeated 131 cells of up to 8 atoms within a median 2.5% for equal paths and 5% for equal times, though a tenth were over about 20% off, and the worst 73%. The finer settings moved the mean transverse magnetoresistance at 100 T nm by a median 0.3% of itself and up to 20%, where it's over 0.001%. HSE06's k-mesh is twice as coarse as the others', and neither it nor the phonons' meshes were tested.", "lab_check": "Our Hall coefficients missed their lab check, which was fixed beforehand for equal paths. In 15 nonmagnetic compounds at room temperature, two of them silicides and none an aluminide, the main method's differed from the measured ones by a median 59%, with one sign wrong, and 5 of 14 elements' signs were wrong too. For equal times the compounds' differed by 57%, with no sign wrong. With the phonons' own scattering they differed by 39%, with no sign wrong, in the 14 that gave a value. Most of the measurements are of films or were read off figures, and three doubtful ones were left out. Other studies of three of our worst misses, which we looked for only afterwards, differ from those used by up to tenfold and lie nearer to ours, so these figures may overstate our errors up to twofold.", "series": ["Crystals in I4/mmm with 2 Co, 2 Si and 1 X in the primitive cell: Hall coefficients", "Crystals in I4/mmm with 2 Si, 1 Y and 2 X in the primitive cell: Hall coefficients"], "doubts": ["Some of these results are doubtful; see the notes after them."], "with_the_phonons'_scattering": "Its phonons weren't calculated, so its stability is unchecked too.", "Hall_coefficient_at_295_K_for_assumed_scattering_1e-10_m3_C": {"r²SCAN": {"equal_mean_free_paths": {"field along a": 3.4, "field along c": -3.28, "mean": 1.17}, "equal_relaxation_times": {"field along a": 4.95, "field along c": 3.83, "mean": 4.58}}, "PBEsol": {"equal_mean_free_paths": {"field along a": 2.89, "field along c": -2.57, "mean": 1.07}, "equal_relaxation_times": {"field along a": 4.64, "field along c": 3.69, "mean": 4.32}}, "LAK": {"equal_mean_free_paths": {"field along a": 3.84, "field along c": -0.056, "mean": 2.54}, "equal_relaxation_times": {"field along a": 4.89, "field along c": 3.19, "mean": 4.33}}, "HSE06": {"equal_mean_free_paths": {"field along a": 3.59, "field along c": 0.741, "mean": 2.64}, "equal_relaxation_times": {"field along a": 4.15, "field along c": 2.4, "mean": 3.57}}, "r²SCAN with spin–orbit coupling": {"equal_mean_free_paths": {"field along a": 3.41, "field along c": -3.3, "mean": 1.17}, "equal_relaxation_times": {"field along a": 4.98, "field along c": 3.73, "mean": 4.57}}}, "its_mean_for_equal_paths": {"sign": "All 5 methods with a value have it positive, though they share that assumption.", "range_across_methods_1e-10_m3_C": 1.57, "as_percent_of_their_mean_size": 91.0}, "from_that_mean": {"r²SCAN": {"sign": "as of holes", "Hall_density_1e22_per_cm3": 5.33, "Hall_density_per_atom": 0.77, "Hall_mobility_for_each_nm_of_path_cm2_V_s": 0.784}, "PBEsol": {"sign": "as of holes", "Hall_density_1e22_per_cm3": 5.83, "Hall_density_per_atom": 0.842, "Hall_mobility_for_each_nm_of_path_cm2_V_s": 0.776}, "LAK": {"sign": "as of holes", "Hall_density_1e22_per_cm3": 2.46, "Hall_density_per_atom": 0.355, "Hall_mobility_for_each_nm_of_path_cm2_V_s": 1.59}, "HSE06": {"sign": "as of holes", "Hall_density_1e22_per_cm3": 2.36, "Hall_density_per_atom": 0.341, "Hall_mobility_for_each_nm_of_path_cm2_V_s": 1.65}, "r²SCAN with spin–orbit coupling": {"sign": "as of holes", "Hall_density_1e22_per_cm3": 5.33, "Hall_density_per_atom": 0.769, "Hall_mobility_for_each_nm_of_path_cm2_V_s": 0.784}}, "by_band_in_r²SCAN_for_equal_paths": {"about": "The bands near the Fermi level, upwards in energy, but for those with next to no part. Two that a screw axis sticks together on a face of the zone count as one.", "bands": [{"percent_of_the_conductivity": 32.1, "part_of_the_mean_Hall_coefficient_1e-10_m3_C": 1.47}, {"percent_of_the_conductivity": 65.3, "part_of_the_mean_Hall_coefficient_1e-10_m3_C": 0.228}, {"percent_of_the_conductivity": 2.6, "part_of_the_mean_Hall_coefficient_1e-10_m3_C": -0.531}]}, "magnetoresistance": {"about": "The rise of the resistivity in a field, in % and to no finer than 0.001, for equal paths. It depends only on the field times the path. A mean is over fields and currents along x, y and z. These values have no lab check.", "transverse_mean": {"r²SCAN": {"100 T nm": 0.56, "1000 T nm": 18.0}, "PBEsol": {"100 T nm": 0.6, "1000 T nm": 20.0}, "LAK": {"100 T nm": 0.31, "1000 T nm": 12.0}, "HSE06": {"100 T nm": 0.26, "1000 T nm": 10.0}, "r²SCAN with spin–orbit coupling": {"100 T nm": 0.54, "1000 T nm": 18.0}}, "longitudinal_mean": {"r²SCAN": {"100 T nm": 0.2, "1000 T nm": 9.8}, "PBEsol": {"100 T nm": 0.23, "1000 T nm": 11.0}, "LAK": {"100 T nm": 0.15, "1000 T nm": 9.4}, "HSE06": {"100 T nm": 0.14, "1000 T nm": 9.0}, "r²SCAN with spin–orbit coupling": {"100 T nm": 0.19, "1000 T nm": 9.8}}, "in_r²SCAN_at_100_T_nm": {"field along x": {"current along x": 0.24, "current along y": 0.61, "current along z": 0.47}, "field along y": {"current along x": 0.61, "current along y": 0.24, "current along z": 0.47}, "field along z": {"current along x": 0.61, "current along y": 0.61, "current along z": 0.13}}}, "Fermi_surface": {"r²SCAN": {"rho_lambda_1e-16_ohm_m2": {"along a": 18.4, "along c": 10.9, "mean": 14.9}, "mean_speed_1e5_m_s": 5.08, "ballistic_conductance_1e15_S_m2": {"(001)": 0.594, "(100)": 0.437, "(110)": 0.426, "(101)": 0.47, "(111)": 0.451}}, "PBEsol": {"rho_lambda_1e-16_ohm_m2": {"along a": 16.0, "along c": 10.8, "mean": 13.8}, "mean_speed_1e5_m_s": 4.37, "ballistic_conductance_1e15_S_m2": {"(001)": 0.61, "(100)": 0.486, "(110)": 0.483, "(101)": 0.515, "(111)": 0.505}}, "LAK": {"rho_lambda_1e-16_ohm_m2": {"along a": 21.0, "along c": 10.8, "mean": 16.0}, "mean_speed_1e5_m_s": 5.72, "ballistic_conductance_1e15_S_m2": {"(001)": 0.592, "(100)": 0.398, "(110)": 0.381, "(101)": 0.433, "(111)": 0.407}}, "HSE06": {"rho_lambda_1e-16_ohm_m2": {"along a": 22.6, "along c": 10.1, "mean": 16.0}, "mean_speed_1e5_m_s": 7.81, "ballistic_conductance_1e15_S_m2": {"(001)": 0.619, "(100)": 0.381, "(110)": 0.365, "(101)": 0.425, "(111)": 0.392}}, "r²SCAN with spin–orbit coupling": {"rho_lambda_1e-16_ohm_m2": {"along a": 18.4, "along c": 10.9, "mean": 14.9}, "mean_speed_1e5_m_s": 5.04, "ballistic_conductance_1e15_S_m2": {"(001)": 0.593, "(100)": 0.437, "(110)": 0.426, "(101)": 0.47, "(111)": 0.451}}}, "at_0_K": {"Hall_coefficient_1e-10_m3_C": {"r²SCAN": {"equal_mean_free_paths": {"field along a": 3.35, "field along c": -3.83, "mean": 0.957}, "equal_relaxation_times": {"field along a": 4.92, "field along c": 3.69, "mean": 4.51}}}, "largest_change_of_a_component_with_finer_meshes_and_sheets_in_r²SCAN": {"equal_mean_free_paths": {"1e-10_m3_C": 0.003, "percent_of_the_largest_component": 0.1}, "equal_relaxation_times": {"1e-10_m3_C": 0.004, "percent_of_the_largest_component": 0.1}}}, "copper_calculated_likewise": {"Hall_coefficient_at_295_K_1e-10_m3_C": {"with_the_phonons'_scattering": {"r²SCAN": -0.399, "PBEsol": -0.389, "RPBE": -0.477}, "equal_mean_free_paths": {"r²SCAN": -0.357, "PBEsol": -0.358, "LAK": -0.35, "HSE06": -0.375}, "equal_relaxation_times": {"r²SCAN": -0.452, "PBEsol": -0.453, "LAK": -0.444, "HSE06": -0.472}}, "transverse_magnetoresistance_at_100_T_nm_percent": {"r²SCAN": 0.027, "PBEsol": 0.027, "LAK": 0.027, "HSE06": 0.028}}, "structure_in_r²SCAN": {"conventional_cell": {"lengths_A": [3.8525, 3.8525, 9.7246], "angles_deg": [90.0, 90.0, 90.0]}, "primitive_vectors_A": [[-1.9262, 1.9262, 4.8623], [1.9262, -1.9262, 4.8623], [1.9262, 1.9262, -4.8623]], "fractional_sites": [["Y", 0.0, 0.0, 0.0], ["Co", 0.25, 0.75, 0.5], ["Co", 0.75, 0.25, 0.5], ["Si", 0.6296, 0.6296, 0.0], ["Si", 0.3704, 0.3704, 0.0]]}, "notes_on_the_results": {"doubts": ["For a field along at least one axis, the Hall coefficient's sign depends on the scattering."]}, "run_times": ["r²SCAN relaxation of the crystal, with a search for lower electronic states, in our DFT code (5 atoms): 345 s on 32 vCPUs (AMD EPYC).", "r²SCAN Fermi sheets at 295 K, with their orbits in a magnetic field, in our DFT code (5 atoms): 448 s on 16 vCPUs (AMD EPYC 9755).", "r²SCAN Fermi sheets at 0 K, with their orbits in a magnetic field, in our DFT code, 2 runs (5 atoms): 31 to 47 s each on 16 vCPUs (AMD EPYC, Intel Xeon).", "PBEsol Fermi sheets at 295 K, with their orbits in a magnetic field, in our DFT code (5 atoms): 91 s on 16 vCPUs (AMD EPYC).", "LAK Fermi sheets at 295 K, with their orbits in a magnetic field, in our DFT code (5 atoms): 73 s on 16 vCPUs (AMD EPYC 9755).", "HSE06 Fermi sheets at 295 K, with their orbits in a magnetic field, in our DFT code (5 atoms): 213 s on 16 vCPUs (Intel Xeon).", "r²SCAN with spin–orbit coupling Fermi sheets at 295 K, with their orbits in a magnetic field, in our DFT code (5 atoms): 358 s on 16 vCPUs (Intel Xeon)."]}